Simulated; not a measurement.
{"material": "amorphous Ge₅₀Sb₁₅Sn₅Te₃₀", "nominal_atomic_percent": {"Ge": 50.0, "Sb": 15.0, "Sn": 5.0, "Te": 30.0}, "how_its_cells_were_made": "A learned potential (a NEP) cooled 6 melts of about 100 atoms (starting temperature 1200 K) at 0.7 K/ps, under 0.3 GPa, and another, PET-MAD, annealed them. VASP, in r²SCAN+rVV10 without spin, then relaxed each glass's atoms and volume at 0 K. The melts were cooled under a load, which was chosen to bring six trial glasses near their measured densities. So fast a quench leaves more disorder than a real glass has, and the composition may really crystallise or unmix.", "cell": "Number 3 of 6. One cell's values scatter about the glass's.", "atoms_in_the_cell": {"Ge": 48, "Sb": 14, "Sn": 5, "Te": 29}, "structure": {"method": "A learned potential's quench, last relaxed in r²SCAN+rVV10 by our DFT code.", "cubic_cell_side_angstrom": 14.109, "positions_angstrom": {"Ge": [[6.12, 4.66, 10.21], [5.15, 11.87, 2.11], [1.93, 8.81, 8.43], [2.05, 3.45, 3.25], [0.65, 10.06, 10.25], [6.6, 12.69, 5.79], [3.31, 13.07, 3.16], [3.64, 1.5, 3.17], [4.71, 12.47, 12.32], [5.35, 8.33, 9.15], [0.62, 3.76, 1.26], [6.4, 3.85, 7.92], [13.56, 11.94, 9.18], [3.58, 8.6, 3.72], [0.19, 6.04, 0.38], [12.56, 13.56, 5.35], [0.03, 9.43, 2.39], [4.38, 9.55, 1.53], [5.32, 8.95, 5.34], [5.37, 7.2, 6.99], [0.74, 11.52, 12.33], [4.83, 6.67, 10.92], [7.08, 11.7, 3.62], [2.17, 7.16, 13.55], [0.33, 9.1, 6.52], [2.21, 3.54, 11.56], [2.78, 11.79, 5.19], [1.5, 9.75, 4.42], [0.58, 0.46, 4.22], [5.82, 13.47, 0.3], [10.9, 7.8, 4.79], [5.19, 2.57, 4.79], [9.99, 10.2, 1.73], [4.79, 11.09, 6.41], [6.58, 8.69, 0.52], [8.38, 8.36, 2.27], [8.39, 14.01, 0.88], [7.45, 9.37, 4.29], [6.78, 1.01, 5.81], [8.82, 1.33, 4.49], [8.24, 11.34, 11.03], [4.23, 1.43, 0.76], [2.52, 6.01, 11.41], [0.99, 6.77, 9.63], [1.81, 2.74, 9.16], [8.07, 2.02, 7.71], [9.16, 12.4, 2.61], [10.16, 13.36, 4.67]], "Sb": [[3.37, 5.89, 3.93], [3.03, 5.98, 6.8], [3.94, 3.25, 7.07], [2.0, 10.01, 0.2], [4.03, 10.65, 8.94], [6.14, 4.89, 3.84], [11.53, 6.52, 0.64], [10.65, 0.6, 13.62], [5.71, 3.52, 14.09], [8.23, 4.37, 11.88], [9.64, 6.16, 3.04], [12.34, 3.29, 2.5], [11.81, 9.56, 14.02], [7.44, 5.71, 6.28]], "Sn": [[10.15, 1.58, 9.59], [12.16, 12.23, 12.8], [12.8, 4.36, 11.53], [0.31, 0.4, 8.91], [7.08, 7.14, 12.45]], "Te": [[12.77, 1.45, 11.23], [12.8, 7.01, 6.41], [7.83, 8.7, 10.07], [11.83, 10.05, 3.73], [0.19, 3.05, 5.04], [12.2, 1.24, 7.27], [8.21, 2.24, 2.13], [4.26, 5.93, 0.64], [8.94, 12.55, 6.96], [2.11, 13.94, 6.54], [8.42, 0.76, 11.73], [6.03, 12.67, 10.01], [14.03, 4.54, 8.58], [13.06, 8.1, 10.65], [1.33, 12.73, 1.5], [10.11, 7.74, 12.57], [11.16, 12.09, 10.15], [9.14, 9.01, 6.29], [12.27, 0.54, 2.18], [4.14, 9.9, 12.26], [9.72, 3.29, 5.95], [7.74, 10.94, 13.66], [0.04, 6.77, 2.94], [10.97, 3.75, 13.97], [1.65, 1.93, 13.76], [12.71, 11.17, 6.84], [4.79, 2.71, 11.46], [10.2, 4.58, 9.85], [2.36, 13.43, 11.46]]}}, "density": {"method": "The volume that VASP's r²SCAN+rVV10 gave after the learned potential's quench.", "known_error": "It was about 4% under the measured density in 32 chalcogenide glasses and films.", "g_per_cm3": 5.61}, "thermal_conductivity": {"method": "Calculated by the harmonic theory of Allen and Feldman, in r²SCAN+rVV10 without spin, by our plane-wave PAW DFT code. That relaxed the cell's atoms again at its volume, to 0.003 eV/Å, and found its force constants by perturbation theory, at 300 eV and Γ. They were interpolated to 4×4×4 wavevectors. The long-ranged forces of the Born charges are left out in this cell, where the filled and empty levels at that k-point, which may be a defect's, lie within 0.5 eV, and the levels there are smeared by 0.05 eV. A mode's diffusivity sums its couplings to the others by the heat flux, and we gave that sum's delta function a Gaussian's standard deviation of 0.39 meV, which is four spacings of the lower half of the modes. The modes have Bose–Einstein statistics, and the structure is frozen at every temperature. Anharmonicity, the long free paths of sound waves, any electrons' heat and a film's interfaces are left out.", "known_error": "It usually reads low, and it failed its check on changes. For about 35 chalcogenide glasses and films at room temperature, it gave a median of about 0.75 of the measured value, and 0.6 to 1.15 for eight in ten. Most bulk selenides read about 0.7, as did Ge₂Sb₂Te₅, the best-measured film, while one laboratory's films and two Te-rich glasses mostly read high. It followed the changes among bulk Ge–Ga–Se glasses, but among like tellurides it did worse than assuming none. Other temperatures are unchecked, and many such glasses soften or crystallise below 600 K.", "at_300_k_w_per_m_k": 0.189, "along_x_y_and_z_at_300_k_w_per_m_k": [0.18, 0.184, 0.201], "by_temperature_w_per_m_k": {"100 K": 0.171, "150 K": 0.181, "200 K": 0.185, "250 K": 0.187, "300 K": 0.189, "400 K": 0.19, "500 K": 0.19, "600 K": 0.191}}, "run_times": ["r²SCAN+rVV10 relaxation, perturbation theory and Allen–Feldman sums in our DFT code (96 atoms): 880 s on 16 vCPUs (AMD EPYC)."]}